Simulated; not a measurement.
{"material": "amorphous B₀.₉Ti₀.₁O₁.₅₅ on GaP", "family": "amorphous insulators on silicon, germanium and other cubic channels", "design": {"channel": "GaP", "host": "B", "guest": "Ti", "share": 0.1, "nitrogen": 0}, "what": "one cell of amorphous B₀.₉Ti₀.₁O₁.₅₅", "formula": "Ti5B46O79", "method": "Quenched from the melt with the learned potential PET-MAD, which also gave the vibrations, and relaxed with its cell in r²SCAN (our DFT code). The gap with vibrations is from one snapshot, so its difference from the gap at rest is noisy. A gap is at Γ. It passes over one filled level for every 20 anions, and up to as many empty ones that are spread over fewer than ten atoms. The optical permittivity is from r²SCAN in VASP.", "check_against_measurements": {"summary": "This method failed its check, against internal photoemission from one group on 12 channels and photoemission from seven groups on silicon. Between channels, a change in the insulator's conduction edge over the channel's valence edge was 0.68 eV off (root mean square), where 0.5 was allowed and predicting no change gives 0.70. A change of insulator was 0.69 eV off for electrons, against 0.64, and 0.87 for holes, against 0.92. Without silica, both were about twice as far off as predicting no change. Against internal photoemission, the conduction edges of insulators other than silica lay 0.5 eV too low on silicon, on average, and 0.5 eV too high on germanium. Barriers for holes were 0.7 eV too high on average, and Al₂O₃'s and HfO₂'s on silicon 0.9 to 2.3 eV too high. Nine of the alloy channels weren't compared, SiGe among them. The channel's gap, which the barrier for electrons subtracts, is unchecked, as are the density, the permittivity and the bonds.", "properties": {}}, "caveats": ["By our own rule, a cell is partly crystallised if its cations' strongest Bragg peak is over half a perfect crystal's. Glassy ones have 0.15 to 0.4 of it, and some lie between.", "The hybrid's gaps of these glasses can miss those of real films by about 2 eV either way. Silica's is 9.9 eV against a measured 8.9 (Afanas'ev and Stesmans, 2000)."], "quench_ps": 13.8, "partly_crystallised": false, "density_g_cm3": 1.645, "optical_permittivity_zz": 2.115, "gap_ev": {"r2scan": 4.703, "hse06": 6.081, "dielectric_dependent_pbe0": 9.354, "dielectric_dependent_pbe0_with_vibrations": 8.948}, "cations": {"B": {"anions_around": 2.978, "median_bond_angstrom": 1.367}, "Ti": {"anions_around": 4.4, "median_bond_angstrom": 1.821}}, "largest_force_left_ev_angstrom": 0.035, "structure_from_learned_potential": {"lattice_angstrom": [[12.313, 0.0, 0.0], [0.0, 12.313, 0.0], [0.0, 0.0, 12.313]], "sites_fractional": [["O", 0.8131, 0.6059, 0.1979], ["O", 0.2568, 0.2441, 0.9854], ["O", 0.6152, 0.8379, 0.9846], ["O", 0.8473, 0.8745, 0.7506], ["B", 0.9675, 0.8349, 0.0164], ["O", 0.1663, 0.0535, 0.2696], ["O", 0.0281, 0.1475, 0.9619], ["O", 0.128, 0.4992, 0.8965], ["O", 0.6501, 0.8676, 0.1738], ["B", 0.9848, 0.8946, 0.1985], ["O", 0.6575, 0.7217, 0.4815], ["B", 0.5202, 0.5874, 0.2547], ["Ti", 0.8517, 0.381, 0.8708], ["B", 0.5129, 0.8681, 0.9548], ["B", 0.8722, 0.907, 0.8556], ["B", 0.3487, 0.4777, 0.713], ["O", 0.409, 0.5722, 0.7185], ["O", 0.3954, 0.1112, 0.9948], ["B", 0.6207, 0.3846, 0.8872], ["B", 0.0865, 0.8714, 0.4844], ["O", 0.3421, 0.0149, 0.5513], ["O", 0.1697, 0.041, 0.6591], ["O", 0.6455, 0.0574, 0.2079], ["O", 0.1551, 0.9942, 0.8496], ["B", 0.5425, 0.1858, 0.5291], ["B", 0.2973, 0.1454, 0.0258], ["O", 0.4758, 0.5467, 0.3493], ["O", 0.5721, 0.261, 0.4535], ["O", 0.0105, 0.79, 0.2296], ["O", 0.457, 0.1605, 0.7997], ["O", 0.2935, 0.3207, 0.3239], ["B", 0.7101, 0.014, 0.8721], ["O", 0.9886, 0.7306, 0.0477], ["O", 0.6033, 0.2361, 0.2631], ["Ti", 0.3381, 0.7369, 0.7491], ["B", 0.1588, 0.1014, 0.1694], ["O", 0.8008, 0.5062, 0.4477], ["B", 0.1284, 0.0566, 0.7626], ["O", 0.6189, 0.4991, 0.4739], ["O", 0.0656, 0.42, 0.0649], ["B", 0.2129, 0.8995, 0.8563], ["B", 0.7095, 0.4509, 0.4216], ["O", 0.4269, 0.8615, 0.0242], ["O", 0.244, 0.648, 0.3197], ["O", 0.2748, 0.4877, 0.2298], ["O", 0.3131, 0.6902, 0.8889], ["B", 0.0002, 0.1797, 0.859], ["O", 0.5164, 0.9712, 0.6689], ["B", 0.9683, 0.7336, 0.5502], ["O", 0.6136, 0.4638, 0.807], ["O", 0.002, 0.6018, 0.1895], ["O", 0.5646, 0.8901, 0.5003], ["B", 0.4175, 0.8847, 0.1346], ["O", 0.331, 0.3265, 0.1382], ["B", 0.3005, 0.3784, 0.2293], ["O", 0.2786, 0.4534, 0.7929], ["O", 0.4536, 0.6303, 0.1786], ["B", 0.3102, 0.316, 0.6044], ["O", 0.3565, 0.4163, 0.6226], ["O", 0.7981, 0.443, 0.7492], ["B", 0.6396, 0.8169, 0.5324], ["B", 0.2338, 0.4648, 0.8924], ["O", 0.6881, 0.5793, 0.6716], ["O", 0.9502, 0.8527, 0.908], ["O", 0.2407, 0.0829, 0.0982], ["O", 0.2339, 0.6864, 0.6594], ["O", 0.6826, 0.6961, 0.0935], ["B", 0.2497, 0.738, 0.9664], ["B", 0.5389, 0.9823, 0.5582], ["O", 0.9917, 0.9751, 0.2722], ["O", 0.9019, 0.437, 0.1737], ["B", 0.7455, 0.8833, 0.711], ["B", 0.458, 0.6316, 0.6343], ["O", 0.5579, 0.0777, 0.5076], ["O", 0.9839, 0.8278, 0.4916], ["O", 0.7099, 0.8433, 0.6189], ["B", 0.5927, 0.9646, 0.1867], ["Ti", 0.7467, 0.6144, 0.539], ["O", 0.2324, 0.477, 0.4198], ["B", 0.9055, 0.5467, 0.1881], ["B", 0.6478, 0.8, 0.087], ["B", 0.6047, 0.1605, 0.1827], ["O", 0.111, 0.9615, 0.4259], ["O", 0.2569, 0.3026, 0.5085], ["O", 0.482, 0.9621, 0.1802], ["O", 0.671, 0.9417, 0.7812], ["Ti", 0.3132, 0.6836, 0.1896], ["O", 0.346, 0.8273, 0.1956], ["O", 0.1967, 0.8355, 0.9466], ["O", 0.2876, 0.4355, 0.9849], ["B", 0.0132, 0.1961, 0.0599], ["B", 0.7074, 0.6275, 0.1781], ["O", 0.0532, 0.6835, 0.6016], ["B", 0.9689, 0.3789, 0.1087], ["B", 0.0476, 0.4698, 0.9661], ["O", 0.4662, 0.5945, 0.5322], ["O", 0.4927, 0.9004, 0.8487], ["O", 0.7048, 0.3609, 0.3609], ["B", 0.5206, 0.546, 0.4511], ["O", 0.9412, 0.4811, 0.9345], ["B", 0.2604, 0.3681, 0.419], ["O", 0.0498, 0.1333, 0.7708], ["O", 0.0711, 0.1665, 0.1489], ["O", 0.5715, 0.1861, 0.0831], ["O", 0.2806, 0.8704, 0.7738], ["O", 0.1701, 0.8249, 0.5421], ["O", 0.9576, 0.9161, 0.0919], ["O", 0.8133, 0.9899, 0.9024], ["O", 0.9255, 0.258, 0.8383], ["B", 0.6995, 0.4958, 0.7432], ["B", 0.0017, 0.7075, 0.1561], ["B", 0.551, 0.9384, 0.764], ["O", 0.6311, 0.5824, 0.2444], ["B", 0.2593, 0.0253, 0.6049], ["O", 0.7208, 0.3654, 0.9352], ["O", 0.6421, 0.0868, 0.9046], ["O", 0.2354, 0.6874, 0.0647], ["O", 0.9372, 0.2776, 0.0758], ["O", 0.5327, 0.3256, 0.9141], ["O", 0.4676, 0.7374, 0.6657], ["O", 0.3236, 0.2338, 0.6777], ["O", 0.8695, 0.6878, 0.5588], ["B", 0.4296, 0.2027, 0.7045], ["B", 0.2911, 0.3376, 0.0342], ["O", 0.5061, 0.2242, 0.6249], ["Ti", 0.5189, 0.1782, 0.9408], ["B", 0.1533, 0.7311, 0.5999], ["B", 0.2483, 0.5383, 0.328], ["B", 0.6264, 0.2806, 0.3592], ["B", 0.0882, 0.9983, 0.3246]]}, "structure_after_r2scan": {"lattice_angstrom": [[13.547, 0.138, 0.642], [0.138, 12.397, 0.395], [0.642, 0.395, 12.072]], "sites_fractional": [["O", 0.7608, 0.5588, 0.1343], ["O", 0.3124, 0.2842, 0.9901], ["O", 0.5757, 0.8341, 0.9659], ["O", 0.84, 0.8633, 0.7494], ["B", 0.9416, 0.8417, 0.0148], ["O", 0.2058, 0.0487, 0.259], ["O", 0.0726, 0.1832, 0.9815], ["O", 0.1205, 0.5334, 0.9199], ["O", 0.6219, 0.8426, 0.152], ["B", 0.0284, 0.8638, 0.1724], ["O", 0.7006, 0.7301, 0.4637], ["B", 0.5124, 0.6218, 0.2665], ["Ti", 0.8837, 0.4081, 0.8704], ["B", 0.4855, 0.8796, 0.9463], ["B", 0.8472, 0.8995, 0.8529], ["B", 0.3241, 0.4719, 0.7392], ["O", 0.3688, 0.5713, 0.7284], ["O", 0.4413, 0.1541, 0.9819], ["B", 0.6766, 0.377, 0.8677], ["B", 0.104, 0.8478, 0.4688], ["O", 0.3142, 0.0295, 0.5578], ["O", 0.1467, 0.043, 0.668], ["O", 0.6439, 0.0151, 0.215], ["O", 0.1468, 0.9986, 0.8655], ["B", 0.5288, 0.1704, 0.5191], ["B", 0.3484, 0.1838, 0.0231], ["O", 0.4777, 0.6051, 0.3772], ["O", 0.5668, 0.2567, 0.4532], ["O", 0.0058, 0.7593, 0.2107], ["O", 0.4057, 0.071, 0.7593], ["O", 0.271, 0.3376, 0.3571], ["B", 0.6984, 0.0038, 0.8405], ["O", 0.9094, 0.742, 0.0588], ["O", 0.6495, 0.1833, 0.2918], ["Ti", 0.2901, 0.7306, 0.7475], ["B", 0.2109, 0.1174, 0.1666], ["O", 0.7675, 0.5132, 0.3836], ["B", 0.1186, 0.0628, 0.7789], ["O", 0.6004, 0.4867, 0.4508], ["O", 0.0425, 0.436, 0.078], ["B", 0.2012, 0.9041, 0.8684], ["B", 0.6834, 0.453, 0.3882], ["O", 0.4103, 0.8847, 0.0311], ["O", 0.2501, 0.6674, 0.3515], ["O", 0.2831, 0.5101, 0.2619], ["O", 0.2922, 0.6931, 0.8984], ["B", 0.0285, 0.2058, 0.8859], ["O", 0.5034, 0.9431, 0.6515], ["B", 0.9908, 0.7035, 0.5051], ["O", 0.674, 0.4407, 0.7706], ["O", 0.915, 0.6009, 0.2005], ["O", 0.6078, 0.8881, 0.4995], ["B", 0.412, 0.9043, 0.1413], ["O", 0.3163, 0.3485, 0.1657], ["B", 0.2895, 0.3994, 0.2598], ["O", 0.2585, 0.4497, 0.8281], ["O", 0.4482, 0.6621, 0.194], ["B", 0.2954, 0.3108, 0.638], ["O", 0.3435, 0.4025, 0.6584], ["O", 0.8502, 0.4579, 0.7352], ["B", 0.6819, 0.8194, 0.5238], ["B", 0.212, 0.4848, 0.9243], ["O", 0.7425, 0.5525, 0.6195], ["O", 0.9268, 0.8718, 0.9075], ["O", 0.296, 0.1129, 0.0959], ["O", 0.182, 0.6746, 0.6955], ["O", 0.6534, 0.686, 0.0549], ["B", 0.2505, 0.7486, 0.9856], ["B", 0.556, 0.9692, 0.5531], ["O", 0.0851, 0.9274, 0.2244], ["O", 0.8765, 0.4206, 0.167], ["B", 0.757, 0.8889, 0.6951], ["B", 0.4239, 0.6283, 0.6388], ["O", 0.5651, 0.0694, 0.5002], ["O", 0.0189, 0.7991, 0.4474], ["O", 0.7451, 0.8343, 0.6045], ["B", 0.5832, 0.9421, 0.1799], ["Ti", 0.7827, 0.6139, 0.4847], ["O", 0.2357, 0.4946, 0.4588], ["B", 0.8496, 0.528, 0.1685], ["B", 0.6141, 0.7876, 0.0593], ["B", 0.6331, 0.1257, 0.2056], ["O", 0.1427, 0.9339, 0.406], ["O", 0.2404, 0.3148, 0.5497], ["O", 0.485, 0.966, 0.175], ["O", 0.6913, 0.9667, 0.7362], ["Ti", 0.3191, 0.7133, 0.2152], ["O", 0.3428, 0.8559, 0.2174], ["O", 0.1995, 0.8454, 0.9687], ["O", 0.2491, 0.4603, 0.024], ["B", 0.0612, 0.2139, 0.0884], ["B", 0.6748, 0.6156, 0.1416], ["O", 0.046, 0.6595, 0.587], ["B", 0.9641, 0.3752, 0.1293], ["B", 0.0364, 0.4959, 0.98], ["O", 0.4895, 0.5761, 0.5707], ["O", 0.4686, 0.9099, 0.8412], ["O", 0.6874, 0.3572, 0.3383], ["B", 0.5246, 0.5579, 0.4643], ["O", 0.9465, 0.5104, 0.9376], ["B", 0.2484, 0.3836, 0.4569], ["O", 0.0549, 0.1478, 0.7945], ["O", 0.1341, 0.1895, 0.1551], ["O", 0.6095, 0.1745, 0.1065], ["O", 0.2533, 0.8697, 0.7742], ["O", 0.1527, 0.8111, 0.5584], ["O", 0.992, 0.9063, 0.0759], ["O", 0.7746, 0.9664, 0.9005], ["O", 0.962, 0.2886, 0.8744], ["B", 0.756, 0.4841, 0.7087], ["B", 0.9421, 0.7006, 0.1575], ["B", 0.4599, 0.9774, 0.7489], ["O", 0.6093, 0.5953, 0.2345], ["B", 0.2328, 0.0309, 0.611], ["O", 0.7583, 0.3759, 0.9269], ["O", 0.6327, 0.0779, 0.8825], ["O", 0.2552, 0.7068, 0.0927], ["O", 0.9771, 0.2663, 0.1333], ["O", 0.598, 0.313, 0.9029], ["O", 0.4006, 0.7347, 0.6412], ["O", 0.3046, 0.2161, 0.7019], ["O", 0.9096, 0.6526, 0.4794], ["B", 0.39, 0.1547, 0.6836], ["B", 0.2928, 0.3663, 0.0582], ["O", 0.4582, 0.1954, 0.6016], ["Ti", 0.5717, 0.18, 0.9684], ["B", 0.1264, 0.7138, 0.6142], ["B", 0.2543, 0.5583, 0.3618], ["B", 0.6334, 0.2653, 0.3604], ["B", 0.1427, 0.9684, 0.2968]]}, "run_times": ["r²SCAN and HSE06 on the channel's crystal in our DFT code (8 atoms): 15 s on 16 vCPUs (AMD EPYC).", "melt, quench and vibrations of the glass with PET-MAD, 6 runs (130 atoms): 2,050 to 2,421 s each on 4 vCPUs (Intel Xeon).", "r²SCAN relaxation of the glass in our DFT code, 6 runs (130 atoms): 234 to 874 s each on 16 vCPUs (AMD EPYC).", "levels of the glass in our DFT code, once with HSE06 and twice with dielectric-dependent PBE0, 6 runs (130 atoms): 256 to 439 s each on 16 vCPUs (AMD EPYC).", "melt and quench of the insulator on the channel with PET-MAD, 10 runs (248 atoms): 749 to 1,585 s each on 16 vCPUs (AMD EPYC, Intel Xeon).", "r²SCAN relaxation of the stack in our DFT code, 10 runs (248 atoms): 198 to 351 s each on 16 vCPUs (AMD EPYC, Intel Xeon)."]}